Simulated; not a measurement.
{"formula": "ZnIn3AsSe4", "space_group": "P1", "property": "large polarons", "method": {"name": "r²SCAN+rVV10, by Fröhlich's model and Feynman's solution of it, from the band masses, the Born charges and the vibrations at Γ, with the response to a field in r²SCAN", "program": "dft", "known_error": "In our tests on six simple semiconductors and halides, the electrons' coupling lay within 20% of the value that follows from measurements in five (listed by Devreese, arXiv:cond-mat/0004497) and was half of it in CuCl (whose measured phonon we took from memory), and holes, edges of d or f bands and compounds of Pb, Bi or Po weren't tested."}, "notes": ["Spin–orbit coupling is left out. Where an edge is made of the levels of In or As or Se, other than s levels, it can change that carrier's mass severalfold, and the other values change with the mass.", "Masses are in electron masses, at the polar phonons' energy from each band edge, and α is the Fröhlich coupling. The model leaves out short-range forces, which can trap a carrier whatever its α.", "The remaining notes are on the crystal's structure and ground state.", "The gap in r²SCAN+rVV10 is typically 20 to 30% too narrow, by our tests."], "caution": "Some of these results are doubtful; see the notes after them.", "structure": {"cell": {"a": 5.804, "b": 7.1, "c": 7.135, "alpha": 80.23, "beta": 66.01, "gamma": 66.07}, "sites": [["Zn", "1a", 0, 0, 0], ["In", "1a", 0.4169, 0.3847, 0.8057], ["In", "1a", 0.6292, 0.5931, 0.1942], ["In", "1a", 0.823, 0.7948, 0.5971], ["As", "1a", 0.4395, 0.711, 0.9032], ["Se", "1a", 0.0752, 0.2676, 0.1227], ["Se", "1a", 0.2693, 0.462, 0.488], ["Se", "1a", 0.6455, 0.9208, 0.2978], ["Se", "1a", 0.9034, 0.0997, 0.6841]], "relaxed_in": "r²SCAN+rVV10", "starting_structure": "a calculated one from the Materials Project"}, "values": {"electron_frohlich_coupling": 0.326, "electron_polaron_binding_meV": 8.2, "electron_polaron_mass_m_e": 0.13, "hole_frohlich_coupling": 0.748, "hole_polaron_binding_meV": 19, "hole_polaron_mass_m_e": 0.58, "mean_longitudinal_polar_phonon_meV": 25}, "ground_state": {"method": "r²SCAN+rVV10", "program": "dft", "energy_above_hull_meV_per_atom": 6, "magnetic_order": "none"}, "notes_on_the_results": {"notes": ["ε∞ is 7.58 and ε₀ is 10.9, and 1/ε∞ − 1/ε₀, as a mean over directions, is 0.0403. The longitudinal polar modes that screen most lie between 11 and 30 meV.", "Electrons, at Γ: the conductivity mass is 0.12, and α uses ⟨√m⟩² = 0.12. Summed over the polar modes, α is 0.33, and with a mean phonon of 25 meV the length √(ħ/2mω) is 35.9 Å. The polaron is bound by 8.2 meV, and its mass is 0.13.", "Holes, at Γ: the conductivity mass is 0.47, and α uses ⟨√m⟩² = 0.62. Summed over the polar modes, α is 0.75, and with a mean phonon of 25 meV the length √(ħ/2mω) is 15.7 Å. The polaron is bound by 19.0 meV, and its mass is 0.58. With the band's anisotropy, the coupling adds to the polaron's mass, to first order, as α = 1.17 would in a round band. By direction and band, the masses run from about 0.091 to 2.8 or more, so one mass stands for them only roughly.", "Each band within 0.12 eV of an edge is calculated out to 0.4 Å⁻¹ from it, and interpolated smoothly between the calculated directions. The conductivity mass is from the carriers' mean squared speed in those bands, by Boltzmann's weights. Their kT is set to two fifths of the phonons' energy, so that a parabolic band's current would be carried at that energy.", "For the coupling and the range of masses, a band is taken as a parabola in each direction, which understates α and the polaron's mass where it flattens further out. Where it doesn't reach the phonons' energy, the parabola is fitted where it comes nearest to that, and is rough. In the coupling, a split-off band counts by its Boltzmann factor at 300 K, or is left out if it's over 0.04 eV away and flat in some direction. A polaron's mass is the conductivity mass times the factor that Feynman's whole solution gives for the ellipsoid that best fits its band.", "With so narrow a calculated gap, ε∞ and a light band's mass can be far off, and the polarons' values with them."]}, "run_times": {"this_property": ["r²SCAN+rVV10 finite-difference Γ-point phonons with their ground state (9 atoms, 120 k-points): 15 s on one H100 GPU.", "r²SCAN DFPT permittivity and Born charges with their ground state (9 atoms, 120 k-points, 336-point k-mesh for the density and further k-points of its own for the field's response): 2.0 min on 16 vCPUs (AMD EPYC).", "r²SCAN+rVV10 single point with band energies (9 atoms, 48 k-points, bands at 189 k-points): 11 s on 16 vCPUs (AMD EPYC 9R45).", "Together these used 36 vCPU-minutes and 15 s of an H100."]}}